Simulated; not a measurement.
{"formula": "La4Pd12As", "space_group": "Im-3m", "property": "electric field gradients and quadrupole couplings", "method": {"name": "r²SCAN", "program": "dft", "known_error": "In our tests on 74 crystals, 83 quadrupole couplings of various elements lay typically 10% from the measured ones, and within 25% four times in five, though small ones can be far off."}, "notes": ["The gradients are for atoms at rest. Vzz is the tensor's principal value of largest size. A coupling is the size of eQVzz/h, for the isotope's tabulated quadrupole moment Q (Stone, IAEA, INDC(NDS)-0833, 2021). A site's number counts its element's sites in the structure's order."], "caution": "Some of these results are doubtful; see the notes after them.", "structure": {"cell": {"a": 8.613}, "sites": [["La", "8c", 0.25, 0.25, 0.25], ["Pd", "12d", 0.25, 0, 0.5], ["Pd", "12e", 0.2912, 0, 0], ["As", "2a", 0, 0, 0]], "relaxed_in": "r²SCAN", "starting_structure": "a guess, made by putting other elements into another crystal's structure, and relaxing or resizing it with learned potentials"}, "values": {"sites": {"La": {"Vzz_1e21_V_per_m2": -0.7, "asymmetry": 0.0, "Vzz_axis": "along ⟨111⟩", "isotope": "139La", "quadrupole_coupling_size_MHz": 3.48, "highest_NQR_line_MHz": 0.745}, "Pd1": {"Vzz_1e21_V_per_m2": null}, "Pd2": {"Vzz_1e21_V_per_m2": null}, "As": {"Vzz_1e21_V_per_m2": 0.0}}}, "ground_state": {"method": "r²SCAN", "program": "dft", "energy_above_hull_meV_per_atom": 0, "magnetic_order": "none"}, "notes_on_the_results": {"notes": ["In 10²¹ V/m², Vzz comes out as −10.6 (asymmetry 0.00) at Pd1 and −9.1 (asymmetry 0.00) at Pd2. That isn't given as a value, since it's what is left of large parts that cancel, on which our codes have disagreed.", "Among the atoms of La, Vzz lies along 4 different directions."]}, "run_times": {"this_property": ["r²SCAN single point with electric field gradients (17 atoms, 9×9×9 k-mesh): 15 s on 16 vCPUs (Intel Xeon).", "r²SCAN single point with electric field gradients (17 atoms, 7×7×7 k-mesh): 15 s on 4 vCPUs (AMD EPYC).", "Together these used 5.0 vCPU-minutes."]}}